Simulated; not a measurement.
{"fragment": "N", "formula": "N", "covered_by": "CH2CHCH2*, 3 in the cell, or 2.9 a nm²", "face": "Ir(111)", "about": "Part of a network of reactions for the thermal atomic layer deposition of Ir on itself. The slab was cut from the crystal at rev-vdW-DF2's lattice (a = 3.859 Å), and is 11.1 Å thick, with its lowest 67% of atoms held. In rev-vdW-DF2's tests of this slab with Cl, CO and an adatom, a finer k-mesh than the energies' moved an energy of adsorption by up to 0.02 eV (1.0%), a wider cell (where the site was the same) by 0.05 eV (2.3%), and more held layers by 0.06 eV (2.9%), where the percentages are of those energies' mean size.", "method": "Plane-wave PAW DFT in our DFT code. rev-vdW-DF2 made the structures and vibrations, from starts that learned potentials proposed, and r²SCAN+rVV10, optB88-vdW and RPBE are single points on those structures. optB88-vdW is close kin to rev-vdW-DF2, so their agreement shows little. RPBE has no dispersion, so it binds large fragments too weakly, to the slab and to each other. A star marks what is adsorbed. Energies are electronic, with no zero-point energy unless they say so. PET-MAD ran with D3 dispersion. The slab is Ir96, with its lowest 64 atoms held, in a cell of 1.03 nm² by 27.5 Å, with a dipole correction. Its k-mesh is 2×2 shifted for structures and 3×3 shifted for energies, which are extrapolated from a Gaussian smearing of 0.2 eV. Each energy had a search for lower electronic states. rev-vdW-DF2's also tested for a magnet, and the other methods have spin only where it found one. In a bond or a structure the slab's atoms are marked (s) and the layer's (l), and z is from the slab's highest atom under the layer alone. Atoms count as bonded within 1.22 times the sum of their covalent radii plus 0.1 Å, and hollows of different stacking aren't told apart. Wavenumbers are with the slab held still, so by the reduced mass the stretch of a bond to one of its atoms is too low, by up to about half where that atom is much the lighter. The layer is held still too, so the stretch of a heavy atom's bond to one of its light atoms can be several times too low. The layer's copies are spectators, and whatever the equation names is added to them. Every structure has that same count, which stay whole on the slab but are arranged anew, and its energy is taken against the layer alone, as its own search arranged it, which needn't be the lowest way. What is added can squeeze the spectators into the rest of a small cell, which can cost more than on a wide face at this coverage. Only a metal atom that is added, bare or in a complex, may bond to spectators, and not if one of its ligands is their like. Any other bond to one counts as another species, and so as another step. Whether such a layer would form, or last at a process's temperature, isn't tested here.", "the_layer_alone_in_rev-vdW-DF2": {"copies_by_their_bonds": {"C to 1 Ir (×3)": 3}}, "known_errors": ["Against 9 binding energies of H, O and small molecules on Ru, Rh and Ir, derived from measurements, the mean absolute error was 0.33 eV (29% of the mean size) in rev-vdW-DF2, 0.49 (43%) in r²SCAN+rVV10, 0.33 (29%) in optB88-vdW and 0.29 (25%) in RPBE. In rev-vdW-DF2, all of them were too strong. RPBE's error is mostly that of NH₃ and two alkanes, which it binds too weakly or not at all. In rev-vdW-DF2, 7 differences between them of over 0.2 eV (0.61 on average) were 25% off, and 100% had the right sign. So rev-vdW-DF2 missed our pass mark (0.2 eV and 25%, with differences under 50% off and 85% right in sign). Trends between faces are barely tested. No measured case had a halogen, a precursor or a large ligand, or was on Mo or a compound.", "That check is of clean faces. Among spectators only two values were checked, water's binding among O on Ru and CO's barrier to burning among O on Rh (with 0.44 of a layer, against the measured 0.5), and the mean absolute error was 0.18 eV (20% of the mean size) in rev-vdW-DF2, 0.33 (37%) in r²SCAN+rVV10, 0.18 (21%) in optB88-vdW and 0.27 (30%) in RPBE. These are too few for a pass.", "A lower arrangement may exist. A fragment that is no step's reactant has seldom had such a start.", "Of 161 random states and tops on covered faces, a search twice as long from another seed found one lower by over 0.1 eV for 29 (18%), by 1.12 eV at most, and only a higher one for 25. It found one for 1 of the 2 that had none.", "In 14 random cases with no spin in the narrower cells, VASP's r²SCAN+rVV10 gave the saddles' heights over their two ends within 0.008 eV of this program's on average (1.0% of their mean size), and 0.04 eV at worst."], "search": "The learned potential PET-MAD relaxed 72 starts, and then 32 changes to the lowest. Some were set aside, as a spectator broke up (15 starts). Another learned potential relaxed the lowest again. DFT relaxed 5 of the proposed structures.", "reaction": "NH3(g) → N* + 1.5 H2(g)", "its_energy_eV": {"covered": {"rev-vdW-DF2": 0.39, "r²SCAN+rVV10": 0.42, "optB88-vdW": 0.42, "RPBE": 0.91, "range": "0.52 eV, 97% of their mean size (0.03 eV without RPBE)", "signs": "agree"}, "clean": {"rev-vdW-DF2": 0.49, "r²SCAN+rVV10": 0.52, "optB88-vdW": 0.51, "RPBE": 0.91}}, "rise_from_the_clean_face_eV": {"rev-vdW-DF2": -0.1, "r²SCAN+rVV10": -0.11, "optB88-vdW": -0.1, "RPBE": 0.01, "range": "0.12 eV, of values near zero (0.01 eV without RPBE)", "signs": "too near zero to tell"}, "in_rev-vdW-DF2": {"bonded": "N to 3 Ir", "bonded_on_the_clean_face": "N to 3 Ir", "bonds_to_the_slab_Å": {"N1–Ir(s)": [1.96, 1.96, 1.96]}, "bader_charge_e": -0.81, "work_function_eV": {"the_layer_alone": 4.14, "with_it": 4.21}, "wavenumbers_cm-1": "475 481 548", "to_the_nearest_spectators_Å": ["N1–H(l) 2.45", "N1–H(l) 2.45", "N1–H(l) 2.46"], "structure_Å": "N1 0.00 0.00 0.90; Ir(s) 1.41 -0.79 -0.21; Ir(s) -0.03 1.62 -0.21; Ir(s) -1.40 -0.82 -0.20; H(l) -1.63 1.05 2.40; H(l) -0.10 -1.92 2.42; H(l) 1.73 0.88 2.42"}, "run_times": ["a search for a fragment's layers with the learned potential PET-MAD (152 atoms): 3,305 s on 16 vCPUs (AMD EPYC).", "anneals by molecular dynamics, and relaxations with a learned potential, and not DFT (120 atoms): 92 s on one shared H100.", "relaxations with a learned potential, and not DFT, 2 runs (120 to 121 atoms): 2 s each on one shared H100.", "rev-vdW-DF2 relaxation of a slab in our DFT code, 10 runs (120 to 121 atoms): 122 to 734 s each on 16 vCPUs (AMD EPYC, Intel Xeon).", "rev-vdW-DF2 single point on a slab in our DFT code, with a search for lower electronic states, 4 runs (120 to 121 atoms): 62 to 600 s each on 16 vCPUs (AMD EPYC).", "a search for a fragment's poses with the learned potential PET-MAD (97 atoms): 43 s on 16 vCPUs (AMD EPYC).", "a search for a fragment's poses among spectators with the learned potential PET-MAD (121 atoms): 439 s on 16 vCPUs (Intel Xeon).", "r²SCAN+rVV10 single point on a slab in our DFT code, with a search for lower electronic states, 2 runs (120 to 121 atoms): 332 to 869 s each on 16 vCPUs (AMD EPYC, Intel Xeon).", "optB88-vdW single point on a slab in our DFT code, with a search for lower electronic states, 2 runs (120 to 121 atoms): 81 to 113 s each on 16 vCPUs (AMD EPYC, Intel Xeon).", "RPBE single point on a slab in our DFT code, with a search for lower electronic states, 2 runs (120 to 121 atoms): 61 to 95 s each on 16 vCPUs (AMD EPYC).", "rev-vdW-DF2 force constants of an adsorbate by finite differences in our DFT code (121 atoms): 217 s on 16 vCPUs (Intel Xeon)."]}